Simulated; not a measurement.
{"material": "amorphous SiO₂/largely crystalline HfO₂ with an oxide layer of 50% Ce and 50% Ge", "family": "dipole layers between amorphous silica and largely crystalline hafnia", "design": {"dopant": "Ge", "codopant": "Ce", "share": 50}, "added_cations_1e14_per_cm2": {"Ce": 3.63, "Ge": 3.63}, "method": "Learned potentials made this structure. NEP89 quenched the two films, and PET-MAD relaxed them, and then, with every mass set to 25 u, melted the middle of the stack at 5000 K, held it at 3200 K for 4.5 ps, cooled it to 1400 K in 9 ps and then to 100 K, and relaxed it. r²SCAN at 500 eV (PAW, Γ point, dipole correction) then relaxed it for up to 12 steps, towards 0.12 eV/Å. Atoms tagged 0 stayed where the potentials put them, and those tagged 2 moved as one body. The undoped stacks' and crystalline oxides' values were calculated beforehand in the DFT code, with the same PAW files. A threshold shift is the vacuum step of a blank, which is the same stack with a layer of HfO₂, less this stack's.", "check_against_measurements": "This method missed its check: for six elements, differences between mean shifts were 0.32 V off, where 0.25 was allowed and predicting no change gives 0.44. That supports a large change's direction, and not its size. The other quantities are unchecked. No measured shift was compared for Ce. No measured shift was compared for Ge.", "limits": "There is no silicon channel, gate metal or fixed charge, and the layer was put at the interface by hand. The potentials have no explicit long-range electrostatics. PET-MAD's energies favour large dipoles more than r²SCAN's do, so it probably exaggerates differences between layers. The slab's free faces can set its gap. The melt's height is fixed by an assumed volume for each oxide, which the added thickness mostly repeats.", "note": "This is one small glass. Its step scatters from glass to glass by 0.6 to 1.2 V, depending on the layer, so only the mean of many is a prediction. A state's shares are as the DFT code divides it among the atoms, and another division would give other shares.", "zero_of_the_shifts": "The blank only adds HfO₂ to HfO₂, which should shift nothing, yet its vacuum step lies 0.26 ± 0.05 V from that of the stack with no layer, for an unknown cause. So the zero of these shifts is unsure by about that much, and those from the blank were mostly more negative than the measured ones.", "threshold_shift_of_all_cells_V": {"mean": -0.392, "standard_error": 0.061, "cells": 122, "mean_from_the_stack_with_no_layer": -0.126}, "r2SCAN": {"vacuum_step_hafnia_less_silica_eV": -1.381, "slab_gap_eV": 1.63, "highest_filled_state_shares": {"Si": 0.0, "O": 0.95, "Hf": 0.05, "Ce": 0.0, "Ge": 0.0}, "lowest_empty_state_shares": {"Si": 0.0, "O": 0.03, "Hf": 0.0, "Ce": 0.97, "Ge": 0.0}, "threshold_shift_V": -0.235, "largest_force_left_eV_per_angstrom": 0.138, "dopants": {"Ce": {"effective_coordination_number": 3.96, "oxygen_bond_angstrom": 2.151, "share_of_its_oxygens_on_Si": 0.44, "share_of_its_oxygens_on_Hf": 0.44}, "Ge": {"effective_coordination_number": 4.09, "oxygen_bond_angstrom": 1.773, "share_of_its_oxygens_on_Si": 0.0, "share_of_its_oxygens_on_Hf": 0.94}}, "Si_O_Si_bridges": 44, "oxygens_on_one_Si": 8, "O_O_bonds": 0}, "structure_from_the_learned_potentials": {"cell_angstrom": [10.5, 10.5, 29.0], "elements": "Si O Si O O O O O O Si O O O O Si Si O Si O Si O O O O Si O Si Si O O Si O O Si Si Si O O O Si O Si O O O Si Si Si Si O O O O O O O O O O O Si Si O O Si O O Si O O O O Hf O O O O O O O O O O O Hf Hf Hf O Hf O O O O O Hf Hf O O Hf O Hf O O O Hf O O O O Hf Hf O O Hf O O O O Hf Hf O O Hf Hf O O Hf O O Hf O O O Hf Hf O O O Hf O Hf O Hf O O Ce O O O O Ce O Ce O O Ge Ge O Ge Ce O O O O Ge O O O", "tags": "111010101100101011100001100001100000100110101101111001101110001000011100111121222112111212221112212122221211222122212111211211122111122112212222111111111111111111111111", "positions_angstrom": [[6.975, 8.9, 10.566], [0.179, 0.77, 10.134], [3.135, 9.372, 11.602], [9.895, 1.526, 6.012], [5.982, 3.458, 11.97], [2.95, 8.216, 5.289], [3.519, 8.107, 12.553], [3.954, 6.67, 8.714], [7.218, 1.304, 11.773], [7.939, 0.092, 12.588], [7.539, 0.433, 5.243], [5.524, 9.154, 5.214], [0.991, 7.102, 11.783], [8.316, 4.594, 7.655], [0.403, 0.394, 11.701], [4.426, 3.384, 8.537], [1.293, 4.354, 12.429], [7.245, 4.341, 8.842], [1.834, 2.705, 10.278], [0.412, 2.685, 6.554], [1.203, 8.597, 7.201], [1.874, 0.763, 8.179], [1.94, 2.366, 6.138], [7.129, 5.575, 9.864], [8.123, 6.218, 10.972], [10.326, 4.081, 5.989], [7.068, 9.426, 5.684], [8.041, 10.284, 8.284], [0.317, 2.795, 8.183], [5.602, 8.349, 9.928], [1.813, 2.952, 11.896], [9.375, 7.399, 7.235], [2.1, 6.208, 6.784], [9.219, 7.242, 5.617], [4.06, 9.236, 5.944], [2.875, 1.327, 6.989], [0.909, 1.737, 12.475], [3.12, 4.274, 8.209], [8.546, 5.795, 5.292], [7.421, 2.876, 11.442], [8.103, 7.784, 10.544], [1.636, 7.568, 6.011], [4.428, 5.499, 14.306], [5.764, 4.244, 8.184], [7.625, 3.096, 9.846], [4.516, 3.869, 11.424], [8.265, 1.59, 6.12], [4.239, 8.249, 8.998], [0.445, 6.69, 10.328], [4.485, 3.003, 10.066], [7.533, 10.18, 9.772], [0.289, 7.352, 5.084], [3.415, 0.221, 5.945], [9.635, 5.752, 10.619], [3.162, 8.966, 9.997], [9.588, 9.929, 7.948], [4.608, 3.842, 16.655], [3.435, 3.001, 12.347], [9.475, 10.319, 12.179], [7.849, 1.303, 7.699], [10.303, 8.498, 7.998], [2.657, 5.803, 8.258], [1.49, 5.905, 9.375], [7.112, 9.356, 7.316], [8.732, 4.411, 6.111], [4.313, 8.902, 7.495], [8.168, 8.371, 5.083], [1.053, 1.766, 9.2], [1.588, 9.82, 12.008], [0.063, 8.048, 9.515], [4.19, 2.051, 7.635], [7.878, 3.098, 5.618], [5.843, 9.218, 16.033], [10.325, 3.456, 18.86], [7.515, 2.925, 19.437], [7.493, 6.024, 12.457], [0.756, 4.18, 23.916], [2.348, 3.959, 18.979], [4.257, 4.18, 23.916], [0.757, 9.429, 23.917], [9.509, 1.771, 21.907], [4.137, 0.622, 20.302], [5.95, 0.145, 18.373], [7.757, 9.428, 23.916], [7.933, 9.75, 18.522], [4.257, 4.756, 18.431], [6.02, 6.94, 19.846], [4.258, 9.428, 23.916], [2.659, 2.036, 19.779], [6.008, 9.746, 22.097], [6.006, 1.773, 21.907], [9.508, 9.745, 22.096], [7.626, 8.31, 19.883], [8.943, 2.886, 15.406], [8.381, 4.292, 14.19], [2.506, 8.278, 23.487], [4.254, 6.988, 23.854], [4.773, 8.424, 19.827], [9.508, 3.029, 23.489], [5.376, 0.464, 15.266], [4.258, 5.613, 22.386], [7.76, 4.179, 23.917], [7.76, 6.987, 23.857], [4.259, 1.739, 23.863], [9.28, 7.086, 19.79], [2.507, 4.498, 22.098], [9.935, 5.536, 14.312], [0.97, 5.937, 17.432], [9.508, 4.493, 22.094], [6.008, 3.028, 23.49], [9.508, 8.278, 23.488], [9.205, 0.918, 17.956], [0.758, 6.987, 23.861], [4.259, 0.366, 22.391], [2.502, 7.024, 21.903], [4.488, 5.626, 20.265], [0.758, 1.738, 23.862], [6.354, 3.33, 14.449], [3.992, 9.737, 18.733], [2.136, 7.535, 17.158], [2.509, 1.776, 21.908], [3.882, 9.108, 16.78], [9.253, 2.039, 19.659], [2.508, 3.03, 23.491], [3.656, 6.431, 17.601], [2.425, 0.747, 18.299], [8.928, 0.947, 15.746], [6.009, 4.496, 22.098], [6.008, 7.022, 21.905], [6.061, 1.683, 19.787], [7.825, 0.497, 20.232], [8.876, 6.441, 17.878], [6.21, 5.44, 18.311], [7.759, 0.363, 22.389], [0.757, 5.615, 22.387], [7.78, 9.854, 16.485], [4.14, 0.085, 11.989], [7.758, 1.737, 23.859], [0.759, 0.366, 22.39], [6.542, 7.87, 17.537], [7.76, 5.613, 22.387], [9.511, 7.021, 21.905], [6.008, 8.278, 23.486], [2.509, 9.75, 22.099], [6.92, 9.353, 12.139], [1.284, 6.126, 13.612], [1.888, 7.7, 15.158], [2.166, 8.705, 19.006], [4.307, 5.436, 11.458], [2.99, 1.17, 14.445], [4.956, 1.391, 13.548], [0.695, 0.736, 20.077], [5.301, 6.892, 12.872], [5.868, 8.026, 14.532], [4.498, 2.85, 19.328], [7.3, 6.276, 17.221], [0.911, 9.971, 18.699], [0.468, 5.87, 20.143], [5.429, 4.5, 15.321], [1.94, 10.076, 15.047], [9.89, 9.013, 19.063], [0.956, 9.458, 16.972], [7.049, 5.478, 15.654], [0.035, 0.362, 14.884], [0.836, 4.85, 18.76], [8.569, 3.449, 12.395], [7.792, 0.455, 14.12], [7.806, 5.845, 20.357]]}, "structure_after_r2SCAN": {"cell_angstrom": [10.5, 10.5, 29.0], "elements": "Si O Si O O O O O O Si O O O O Si Si O Si O Si O O O O Si O Si Si O O Si O O Si Si Si O O O Si O Si O O O Si Si Si Si O O O O O O O O O O O Si Si O O Si O O Si O O O O Hf O O O O O O O O O O O Hf Hf Hf O Hf O O O O O Hf Hf O O Hf O Hf O O O Hf O O O O Hf Hf O O Hf O O O O Hf Hf O O Hf Hf O O Hf O O Hf O O O Hf Hf O O O Hf O Hf O Hf O O Ce O O O O Ce O Ce O O Ge Ge O Ge Ce O O O O Ge O O O", "tags": "111010101100101011100001100001100000100110101101111001101110001000011100111121222112111212221112212122221211222122212111211211122111122112212222111111111111111111111111", "positions_angstrom": [[6.932, 8.989, 10.551], [0.135, 0.758, 10.112], [3.114, 9.334, 11.544], [9.895, 1.526, 6.012], [5.91, 3.448, 12.073], [2.95, 8.216, 5.289], [3.606, 8.19, 12.587], [3.954, 6.67, 8.714], [7.247, 1.332, 11.896], [7.962, 0.054, 12.625], [7.539, 0.433, 5.243], [5.524, 9.154, 5.214], [1.023, 7.046, 11.794], [8.316, 4.594, 7.655], [0.382, 0.315, 11.66], [4.426, 3.384, 8.537], [1.205, 4.228, 12.499], [7.238, 4.387, 8.842], [1.805, 2.668, 10.3], [0.412, 2.685, 6.554], [1.203, 8.597, 7.201], [1.874, 0.763, 8.179], [1.94, 2.366, 6.138], [7.132, 5.749, 9.672], [8.07, 6.374, 10.823], [10.326, 4.081, 5.989], [7.068, 9.426, 5.684], [8.041, 10.284, 8.284], [0.317, 2.795, 8.183], [5.58, 8.378, 9.927], [1.759, 2.852, 11.921], [9.375, 7.399, 7.235], [2.1, 6.208, 6.784], [9.219, 7.242, 5.617], [4.06, 9.236, 5.944], [2.875, 1.327, 6.989], [0.843, 1.643, 12.485], [3.12, 4.274, 8.209], [8.546, 5.795, 5.292], [7.381, 2.922, 11.564], [8.125, 7.943, 10.428], [1.636, 7.568, 6.011], [4.559, 5.129, 14.297], [5.764, 4.244, 8.184], [7.596, 3.242, 9.983], [4.446, 3.773, 11.455], [8.265, 1.59, 6.12], [4.238, 8.241, 8.981], [0.457, 6.702, 10.321], [4.5, 2.964, 10.067], [7.446, 10.287, 9.755], [0.289, 7.352, 5.084], [3.415, 0.221, 5.945], [9.594, 5.841, 10.635], [3.117, 8.888, 9.961], [9.588, 9.929, 7.948], [4.613, 3.386, 16.647], [3.375, 2.882, 12.366], [9.461, 10.223, 12.141], [7.849, 1.303, 7.699], [10.303, 8.498, 7.998], [2.657, 5.803, 8.258], [1.479, 5.89, 9.372], [7.112, 9.356, 7.316], [8.732, 4.411, 6.111], [4.313, 8.902, 7.495], [8.168, 8.371, 5.083], [1.031, 1.749, 9.194], [1.565, 9.744, 11.888], [0.095, 8.064, 9.516], [4.19, 2.051, 7.635], [7.878, 3.098, 5.618], [5.863, 8.851, 16.055], [10.366, 2.839, 19.059], [7.516, 2.291, 19.48], [7.318, 6.202, 12.232], [0.719, 3.559, 24.016], [2.349, 3.399, 19.028], [4.22, 3.56, 24.016], [0.72, 8.809, 24.017], [9.472, 1.15, 22.007], [4.093, 0.038, 20.384], [5.923, -0.407, 18.441], [7.72, 8.808, 24.016], [7.915, 9.176, 18.576], [4.234, 4.203, 18.474], [5.988, 6.335, 19.99], [4.221, 8.808, 24.016], [2.633, 1.461, 19.85], [5.971, 9.125, 22.197], [5.969, 1.152, 22.007], [9.471, 9.125, 22.196], [7.591, 7.702, 19.911], [9.123, 2.432, 15.675], [8.412, 3.799, 14.522], [2.469, 7.658, 23.587], [4.217, 6.368, 23.954], [4.768, 7.834, 19.866], [9.471, 2.408, 23.589], [5.209, -0.07, 15.064], [4.221, 4.993, 22.486], [7.722, 3.559, 24.017], [7.723, 6.366, 23.957], [4.222, 1.118, 23.964], [9.248, 6.489, 19.901], [2.47, 3.877, 22.198], [9.736, 5.29, 14.54], [0.917, 5.367, 17.512], [9.471, 3.872, 22.194], [5.971, 2.408, 23.59], [9.471, 7.657, 23.588], [9.335, 0.293, 18.09], [0.72, 6.366, 23.961], [4.222, -0.254, 22.491], [2.465, 6.404, 22.003], [4.464, 5.006, 20.34], [0.721, 1.118, 23.962], [6.424, 2.899, 14.546], [3.961, 9.16, 18.819], [2.06, 6.973, 17.203], [2.472, 1.156, 22.008], [3.914, 8.64, 16.836], [9.248, 1.423, 19.79], [2.47, 2.41, 23.591], [3.576, 5.884, 17.675], [2.401, 0.214, 18.338], [9.081, 0.474, 15.853], [5.972, 3.876, 22.198], [5.971, 6.401, 22.005], [6.03, 1.099, 19.867], [7.793, -0.121, 20.315], [8.88, 5.84, 17.994], [6.156, 5.014, 18.341], [7.722, -0.257, 22.489], [0.72, 4.995, 22.487], [7.759, 9.542, 16.528], [4.099, 0.111, 11.781], [7.72, 1.116, 23.959], [0.722, -0.255, 22.49], [6.692, 7.478, 17.482], [7.723, 4.992, 22.487], [9.474, 6.401, 22.005], [5.97, 7.658, 23.587], [2.472, 9.129, 22.199], [6.874, 9.393, 12.139], [0.945, 5.991, 13.621], [1.91, 7.274, 15.2], [2.132, 8.14, 19.048], [4.152, 5.328, 11.455], [2.909, 0.865, 14.333], [4.868, 1.159, 13.478], [0.71, 0.113, 20.186], [5.225, 6.687, 12.872], [5.969, 7.639, 14.605], [4.482, 2.264, 19.349], [7.313, 5.836, 17.31], [0.846, 9.401, 18.759], [0.448, 5.273, 20.237], [5.455, 4.112, 15.351], [2.172, 9.746, 15.28], [9.864, 8.402, 19.145], [0.924, 8.908, 17.025], [7.069, 5.021, 15.757], [0.23, -0.051, 15.002], [0.821, 4.271, 18.847], [8.512, 3.453, 12.567], [7.929, 0.276, 14.192], [7.77, 5.241, 20.458]]}, "run_times": ["melt and quench of 2 cells with the learned potential PET-MAD, 64 runs (168 atoms): 2,917 to 5,629 s each on 4 vCPUs (AMD EPYC, Intel Xeon).", "r²SCAN relaxation, 128 runs (168 atoms): 474 to 12,619 s each on 16 vCPUs (AMD EPYC, Intel Xeon).", "HSE06 single point, 4 runs (168 atoms): 518 to 1,249 s each on 16 vCPUs (AMD EPYC, Intel Xeon)."]}